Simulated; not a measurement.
{"formula": "Sr5TeSe4", "space_group": "I4/m", "property": "band gap", "method": {"name": "HSE06, without phonons or spin–orbit coupling, but for the values that name the coupling", "program": "dft", "known_error": "In our tests on 150 semiconductors to which it gave 1 to 4 eV, HSE06 missed the measured gap by 0.3 eV on average, and was up to about 1 eV too narrow in ionic ones."}, "notes": ["HSE06's band edges were sought on its k-mesh, at points where the ground state's bands lie at or near their edges, and where its own levels pointed to a narrower gap. So a place that symmetry doesn't fix is usually taken from those bands, and is only rough.", "The change that spin–orbit coupling makes to the gap is from HSE06 made self-consistent with it.", "In our tests on 16 gaps under 4 eV, HSE06 with the coupling was 0.2 eV narrower than measured on average, and it can be 1 eV narrower in an ionic crystal.", "Coordinates of k are in the reciprocal axes of the conventional cell."], "structure": {"cell": {"a": 10.001, "c": 6.344}, "sites": [["Sr", "2a", 0, 0, 0], ["Sr", "8h", 0.1907, 0.3953, 0], ["Te", "2b", 0, 0, 0.5], ["Se", "8h", 0.1025, 0.6991, 0]], "relaxed_in": "r²SCAN+rVV10", "starting_structure": "a calculated one from the Alexandria database"}, "values": {"band_gap_eV": 2.89, "gap_type": "indirect", "valence_top_at": "Γ", "conduction_bottom_at": "zone-boundary point k = (0.5, 0.5, 0)", "least_direct_gap_eV": 3.23, "least_direct_gap_at": "near k = (0.5, 0.38, 0)", "band_gap_with_spin_orbit_eV": 2.7, "least_direct_gap_with_spin_orbit_eV": 3.07}, "ground_state": {"method": "r²SCAN+rVV10", "program": "dft", "energy_above_hull_meV_per_atom": 18, "band_gap_eV": 2.45, "band_gap_with_spin_orbit_eV": 2.27, "magnetic_order": "none"}, "run_times": {"this_property": ["HSE06 single point with band energies, 2 runs (10 atoms): 17 s (3×3×3 k-mesh, bands at 2 k-points) and 26 s (45 k-points, bands at 3 k-points) on 16 vCPUs (AMD EPYC).", "HSE06+SOC single point with band energies (10 atoms, 3×3×3 k-mesh, bands at 2 k-points): 2.0 min on 32 vCPUs (AMD EPYC).", "Together these used 76 vCPU-minutes."]}}